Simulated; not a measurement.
{"formula": "V3O7", "space_group": "P2_1", "property": "relaxed structure and formation energy", "method": {"name": "r²SCAN+U (U = 1 eV on V)", "program": "dft", "known_error": "On oxides and halides with a U in our tests, it missed measured formation enthalpies by 0.03 eV per atom and volumes by 1% on average. Its competing phases and elements may have used any of our builds. Put on one zero, their energies agreed within 0.13 meV per atom in nine of ten, but about one magnetic run in fifty ended in another state."}, "notes": ["A learned potential took the relaxation's first steps, and DFT finished it. No distortion of lower symmetry was looked for, except any that an order of spins or orbitals brings, so the crystal may be unstable against one.", "The hull is built from a list of measured and predicted phases of these elements, in the same method. Most of those were relaxed by a learned potential and then loosely by DFT, which in a few left the potential's cell as it was.", "The energies of the metals with a U, and of O₂, F₂ and Cl₂, each have a shift that is fitted to measured formation enthalpies.", "A label such as V1 counts that element's sites, in the structure's order.", "The formation energy is relative to V's fitted energy and O₂'s fitted energy.", "In our tests on six oxides and oxyhalides of Ti or V with one d electron, the gap in r²SCAN with a U was 0.1 to 0.7 eV too narrow in three, but about 0.8 too wide in the three whose measured gaps are only 0.1 to 0.2 eV.", "r²SCAN+U can choose the wrong magnetic order, or give one to a crystal that really has none.", "A U can give moments to a compound with one d electron that really has none, as it does the metal SrVO₃, and VO₂, whose ions really pair.", "With a U, an order of the d orbitals can distort a crystal far more than it really does."], "caution": "Some of these results are doubtful; see the notes after them.", "structure": {"cell": {"a": 7.169, "b": 4.572, "c": 7.181, "beta": 118.55}, "sites": [["V", "2a", 0.0972, 0, 0.2326], ["V", "2a", 0.2281, 0.4839, 0.6229], ["V", "2a", 0.3676, 0.5142, 0.0828], ["O", "2a", 0.0349, 0.2057, 0.4062], ["O", "2a", 0.1191, 0.6891, 0.0314], ["O", "2a", 0.1665, 0.3004, 0.8236], ["O", "2a", 0.242, 0.7211, 0.4431], ["O", "2a", 0.2875, 0.2068, 0.2307], ["O", "2a", 0.4164, 0.7048, 0.887], ["O", "2a", 0.4603, 0.2123, 0.7105]], "relaxed_in": "r²SCAN+U (U = 1 eV on V)", "before_relaxation": {"source": "a calculated one from the Open Quantum Materials Database", "space_group": "P6_3", "cell": {"a": 7.249, "c": 4.525}, "sites": [["V", "6c", 0.1211, 0.4042, 0], ["O", "2b", "1/3", "2/3", 0.1932], ["O", "6c", 0.0527, 0.7977, 0.2714], ["O", "6c", 0.0897, 0.6203, 0.7836]]}}, "values": {"formation_energy_eV_per_atom": -2.29, "energy_above_hull_meV_per_atom": 58, "band_gap_eV": 0.56, "gap_is_direct": false, "least_direct_gap_eV": 0.62, "density_g_per_cm3": 4.25, "volume_Å3_per_atom": 10.34, "magnetic_order": "ferromagnetic", "kind_of_order_is_decided_in_this_method": true, "net_moment_μB_per_formula_unit": 1.0, "dimensions_of_bonding": 3, "is_polar": true, "nearest_neighbours_Å": {"V–O": 1.67}, "neighbours": {"V1 and V3": "6 O at 1.67 to 2.09 Å [VO₆ octahedron, uneven bonds, angles 77 to 105°]", "V2": "6 O at 1.73 to 2.06 Å [VO₆ octahedron, uneven bonds, angles 76 to 107°]", "O1, O3 and O6": "3 V at 1.78 to 2.06 Å", "O2": "3 V (1 at 1.82, 1 at 1.98 and 1 at 2.09 Å)", "O4": "2 V at 1.73 and 1.87 Å (146° apart)", "O5 and O7": "2 V (1 at 1.67 and 1 at 1.93 to 2.00 Å) (143 to 148° apart)"}, "shortest_distances_of_other_pairs_Å": {"V–V": 2.96}, "lowest_mixture_of_other_formulas": [{"formula": "V2O5", "space_group": "P4/n", "share_of_atoms": 0.525, "formation_energy_eV_per_atom": -2.296, "structure_is_from": "our own calculations"}, {"formula": "V6O13", "space_group": "C2/m", "share_of_atoms": 0.475, "formation_energy_eV_per_atom": -2.405, "structure_is_from": "the Materials Project"}], "energy_above_that_mixture_meV_per_atom": 58}, "measured": ["Measured on V3O7 (C2/c): density 3.46 g/cm³ (single crystal, macroscopic density).", "Measured on V3O7 (C2/c): density 3.61 g/cm³.", "Measured on V3O7 (C2/c): formation enthalpy -2327.9 kJ/mol (298 K)."], "notes_on_the_results": {"notes": ["The crystal's relaxation began in space group P6_3 with 20 atoms in the primitive cell, and didn't keep that symmetry.", "Through its 6 O, each V shares edges with 2 V, and corners with 6 V (V–O–V 123 to 148°).", "Another structure of this formula, one from the Materials Project in space group C2/c, lies 57 meV per atom below the crystal. That structure has a formation energy of −2.347 eV per atom and 12.2 Å³ per atom, and is listed with 60 atoms in its primitive cell. On its own mesh of k-points, that structure's gap is 0.8 eV in r²SCAN+U (a full calculation may find another magnetic order, and a gap that differs by about 1 eV). The Materials Project or the COD lists a sample in that space group.", "The V₂O₅ in the mixture lies 11 meV per atom below a measured form, which is in space group Pmmn (COD 2020756).", "Occupations of the d shells' natural orbitals, out of 1 for each spin, with U = 1 eV on V: V1, majority 0.38, 0.35, 0.31, 0.29, 0.27 and minority 0.37, 0.34, 0.29, 0.28, 0.22; V3, majority 0.39, 0.35 × 2, 0.29, 0.27 and minority 0.37, 0.34, 0.26, 0.25, 0.24; V2, majority 0.91, 0.36, 0.29, 0.26, 0.25 and minority 0.32, 0.26, 0.21, 0.19, 0.10.", "The electrons with a U may settle in several states, and this is the lowest that a search found in this cell. The orbitals with a U have less symmetry than the starting structure, and the atoms were free to follow.", "The band gap is indirect, from a point near k = (0, 0.11, 0.5) to the zone-boundary point k = (0.5, 0, 0). Both edges of the gap belong to the majority spin. The least direct gap within one spin lies at the zone-boundary point k = (0.5, 0, 0). Here k is in the reciprocal axes of the conventional cell."]}, "run_times": {"relaxation_and_ground_state": ["The learned potential PET-OMat, first guess at the structure, which DFT may not use (20 atoms): 11 s on 4 vCPUs (AMD EPYC).", "r²SCAN+U single point, 16 runs: from 13 s (20 atoms, 112 k-points, light settings) to 44 s (40 atoms, 12 k-points, spin-polarised, light settings) on 4 vCPUs, summing to 8.3 min.", "r²SCAN+U single point, 30 runs (spin-polarised): from 7 s (20 atoms, 60 k-points, light settings) to 1.9 min (80 atoms, 20 k-points, light settings) on 16 vCPUs, summing to 19 min.", "r²SCAN+U search for the lowest filling of the orbitals, 4 runs (spin-polarised, light settings): from 64 s (20 atoms, 12 k-points) to 2.8 min (20 atoms, 16 k-points) on 4 vCPUs (Intel Xeon), summing to 7.4 min.", "r²SCAN+U search for the lowest filling of the orbitals (20 atoms, 12 k-points, spin-polarised, light settings): 15 s on 16 vCPUs (Intel Xeon).", "r²SCAN+U relaxation, 8 runs: from 18 s (20 atoms, 96 k-points, 11 steps) to 8.1 min (40 atoms, 100 k-points, spin-polarised, 20 steps) on 16 vCPUs, summing to 18 min.", "r²SCAN+U single point, 8 runs (spin-polarised, light settings): from 12 s to 3.6 min (both of those: 20 atoms, 112 k-points) on 16 vCPUs, summing to 9.9 min.", "r²SCAN+U relaxation, 7 runs: from 29 s (20 atoms, 432 k-points, 2 steps) to 3.5 min (40 atoms, 48 k-points, spin-polarised, 7 steps) on 16 vCPUs (Intel Xeon), summing to 13 min.", "r²SCAN+U relaxation, 2 runs (20 atoms): 2.0 min (96 k-points, 11 steps) and 4.1 min (168 k-points, 6 steps) on 4 vCPUs (Intel Xeon).", "r²SCAN+U single point, 31 runs (spin-polarised): from 4 s (20 atoms, 24 k-points, light settings) to 5.8 min (80 atoms, 60 k-points) on 16 vCPUs, summing to 34 min.", "r²SCAN+U single point, 2 runs (20 atoms): 18 s (60 k-points, light settings) and 79 s (48 k-points, spin-polarised) on 4 vCPUs (Intel Xeon).", "r²SCAN+U single point with band energies, 3 runs (20 atoms, 168 k-points, spin-polarised): from 24 s (bands at 24 k-points) to 1.9 min (bands at 187 k-points) on 16 vCPUs (Intel Xeon), summing to 2.9 min.", "Together these used 27 vCPU-hours."]}}